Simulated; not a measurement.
{"formula": "PaMoO5", "space_group": "C2/c", "property": "Bader charges", "method": {"name": "r²SCAN, with Bader's analysis of the density", "program": "our DFT code", "known_error": "In our tests on over 100 crystals, our DFT code's and VASP's mean charges of an element differed by 0.01 e in the median, and by about 0.3 e at most, in perchlorates, where our DFT code's match a calculation with all the electrons."}, "notes": ["Sites are numbered by element in the order of the structure's list, and are given only where an element's atoms differ by 0.05 e or more.", "A range is over the atoms of one site, which the magnetic order or its distortion makes unlike.", "A Bader charge is not an oxidation state: in a salt it's usually smaller, and in an alloy it also counts how the atoms share the space.", "Our own script averages the atoms' charges, and gives any maximum of the density on a bond between two like atoms of a non-metal or metalloid to those atoms.", "The values leave out spin–orbit coupling.", "The remaining notes are on the crystal's structure and ground state.", "Few compounds of Pa have been made, so a missing competing phase is likelier than usual.", "r²SCAN can choose the wrong magnetic order, or give one to a crystal that really has none."], "caution": "The crystal's structure or ground state is in some doubt; see the notes after the results.", "values": {"mean_charges_e": {"Pa": 3.02, "Mo": 2.68, "O": -1.14}, "charges_of_unlike_sites_e": {"O1": {"from": -1.15, "to": -1.1}, "O2": -1.18, "O3": -1.11}, "mean_basin_volumes_Å3": {"Pa": 15.7, "Mo": 9.3, "O": 14.4}}, "structure": {"cell": {"a": 8.813, "b": 6.427, "c": 7.574, "beta": 115.43}, "sites": [["Pa", "4e", 0, 0.4536, 0.25], ["Mo", "4a", 0, 0, 0], ["O", "4e", 0, 0.0676, 0.25], ["O", "8f", 0.0122, 0.2977, 0.9687], ["O", "8f", 0.2453, 0.025, 0.626]], "relaxed_in": "r²SCAN", "starting_structure": "a calculated one from the Alexandria database"}, "ground_state": {"method": "r²SCAN", "program": "our DFT code", "energy_above_hull_meV_per_atom": 57, "magnetic_order": "antiferromagnetic"}, "notes_on_the_results": {"notes": ["The remaining notes are on the crystal's structure and ground state.", "The crystal lies 57 meV per atom above another structure of this formula, one built by analogy with a form of UNbO₅, in space group Pcca.", "In its magnetic order, a distortion shifts atoms by up to 0.05 Å, which is averaged out in the structure that is given.", "Without a U, the gap in r²SCAN of a compound with moments on an open d shell can be several times too narrow."]}, "run_times": {"this_property": ["Our DFT code, r²SCAN single point with Bader charges (28 atoms, 288 k-points, spin-polarised): 2.5 min on 16 vCPUs (AMD EPYC)."]}}